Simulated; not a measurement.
{"formula": "Ni2PdCu6", "space_group": "P-6m2", "property": "magnetic moments under pressure", "method": {"name": "r²SCAN, from cells of slightly less and more volume with the shape and atoms relaxed, at 0 K", "program": "dft", "known_error": "In our tests of r²SCAN on three strongly magnetic metals, the net moment's fall with pressure was within 12% of the measured one in two of them, but three times too small in YFe₂, and in 29 crystals whose d ln m/d ln V was 1 or more, another meta-GGA found no magnetic order in half, and typically differed by a factor of two in the rest."}, "caution": "Some of these results are doubtful; see the notes after them.", "values": {"log_moment_slope_with_log_volume": 3.31, "hydrostatic_bulk_modulus_GPa": 170}, "structure": {"cell": {"a": 2.545, "c": 19.01}, "sites": [["Ni", "2g", 0, 0, 0.3316], ["Pd", "1c", "1/3", "2/3", 0], ["Cu", "2g", 0, 0, 0.1176], ["Cu", "2h", "1/3", "2/3", 0.2254], ["Cu", "2h", "1/3", "2/3", 0.4372]], "relaxed_in": "r²SCAN", "starting_structure": "a calculated one from the Alexandria database"}, "ground_state": {"method": "r²SCAN", "program": "dft", "energy_above_hull_meV_per_atom": 120, "magnetic_order": "ferromagnetic", "kind_of_order_is_decided_in_this_method": false}, "notes_on_the_results": {"notes": ["With 2% less and more volume (steps of 0.02 in ln V), and the shape and atoms relaxed, in the same magnetic order, the pressure changes by +3.57 and −3.22 GPa, which is a bulk modulus of 170 GPa. Each 1% of volume changes a by 0.33% and c by 0.34%.", "The integral of the spin density's size, which is 0.11 μB per atom, changes by −6.40% when squeezed and by +6.84% when stretched, so d ln m/d ln V is 3.31. The net moment changes by −0.045 and +0.050 μB per formula unit.", "Its elastic constants didn't settle whether the structure is mechanically stable, and these results are for it with its symmetry kept.", "The remaining notes are on the crystal's structure and ground state.", "The magnetic order is undecided, since the lowest states are too close to rank with confidence. DFT often gives a metal weak moments that the real one lacks, so this one's may not be real."]}, "run_times": {"this_property": ["r²SCAN relaxation in a fixed cell, 7 runs (9 atoms, 1,083 k-points, spin-polarised): from 26 s (1 step) to 54 s (3 steps) on 16 vCPUs (Intel Xeon), summing to 4.6 min."]}}